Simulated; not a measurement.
{"formula": "Zr2CoPdCu", "space_group": "P2_1/m", "property": "orbital make-up of the electronic states", "method": {"name": "r²SCAN, with Löwdin's projections of the states", "program": "our DFT code", "known_error": "In our tests on 61 crystals, our DFT code and VASP agreed within 0.05 eV on a centre and 1 point on a share nine times in ten, but another choice of orbitals often changes a share by 10 to 60% of itself, and typically moves a centre by 0.1 eV, or by 0.3 for an early metal's d and 0.7 for a metal's p."}, "notes": ["Our DFT code projects the states on free atoms' orbitals, made orthogonal by Löwdin's method, and our own script averages over energy, so counts and shares are approximate.", "A shell's centre is the mean energy of the middle 80% of its filled states, over all its element's atoms, and its marks are the means around their 10% and 90% points. Its count includes its share of the bonds, so a formally empty shell has one too.", "Energies are from the Fermi level, and states are counted down to −12 eV, or −17 for Zr 4d. A shell may have gaps between its marks, so its centre is a mean and needn't be a level. Weight in a distant band can pull a mark far out, and the centre too.", "Densities of states are of both spins, and are converged to about 5%, except beside narrow peaks and in dips. Those at the Fermi level are averaged over about 0.1 eV, so beside a steep edge they take in its tail.", "The rest of the states lies in shells that aren't named, such as most elements' outer s, or in no orbital, as between the atoms. Most metals' empty p shells aren't projected on, so their neighbours' counts and shares take in part of that weight.", "The remaining notes are on the crystal's structure and ground state.", "r²SCAN puts the magnetic metals Cr, Fe and Co too low in energy beside many of their compounds, so one that has been made can seem unstable, most of all where that element is among its competing phases.", "r²SCAN can give a metal moments that are too large, or that the real one lacks, and can choose the wrong order."], "structure": {"cell": {"a": 6.491, "b": 3.87, "c": 7.067, "beta": 110.67}, "sites": [["Zr", "2e", 0.022, 0.25, 0.2031], ["Zr", "2e", 0.6357, 0.25, 0.3727], ["Co", "2e", 0.0781, 0.25, 0.5949], ["Pd", "2e", 0.6785, 0.25, 0.8], ["Cu", "2e", 0.3485, 0.25, 0.9451]], "relaxed_in": "r²SCAN", "starting_structure": "a calculated one from the Alexandria database"}, "values": {"filled_shells": {"Zr 4d": {"electrons_per_atom": 3.1, "centre_eV": -2.39, "lower_mark_eV": -4.7, "upper_mark_eV": -0.4}, "Co 3d": {"electrons_per_atom": 7.9, "centre_eV": -2.18, "lower_mark_eV": -3.7, "upper_mark_eV": -0.8}, "Pd 4d": {"electrons_per_atom": 9.2, "centre_eV": -4.01, "lower_mark_eV": -4.8, "upper_mark_eV": -2.4}, "Cu 3d": {"electrons_per_atom": 9.7, "centre_eV": -3.0, "lower_mark_eV": -4.3, "upper_mark_eV": -2.0}}, "states_at_the_fermi_level_per_eV_per_atom": 0.71, "mean_states_per_eV_per_atom_in_ranges_from_the_fermi_level": {"−1.5 to 0 eV": 0.82, "−0.3 to 0 eV": 0.64, "0 to 0.3 eV": 0.77, "0 to 1.5 eV": 0.84}, "shares_at_the_fermi_level_percent": {"Zr 4d": 52, "Co 3d": 17, "Pd 4d": 4, "Cu 3d": 3, "the rest": 24}, "states_at_the_fermi_level_per_eV_per_atom_of_its_element": {"Zr 4d": 0.91, "Co 3d": 0.62, "Pd 4d": 0.15, "Cu 3d": 0.095}}, "ground_state": {"method": "r²SCAN", "program": "our DFT code", "energy_above_hull_meV_per_atom": 105, "magnetic_order": "antiferromagnetic"}, "notes_on_the_results": {"notes": ["Within 1.5 eV of the Fermi level the density of states, per eV and atom and averaged over about 0.1 eV, is highest (1.14) at −1.10 eV. Within 1.5 eV of the Fermi level it is lowest (0.62) at −0.25 eV."]}, "run_times": {"this_property": ["Our DFT code, r²SCAN single point with density of states (20 atoms, 135 k-points, 1,020-point k-mesh for the density of states, spin-polarised): 8.3 min on 16 vCPUs (Intel Xeon)."]}}